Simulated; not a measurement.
{"formula": "TbPdAs", "space_group": "Pnma", "property": "orbital make-up of the electronic states", "method": {"name": "r²SCAN, with Löwdin's projections of the states", "program": "our DFT code", "known_error": "In our tests on 61 crystals, our DFT code and VASP agreed within 0.05 eV on a centre and 1 point on a share nine times in ten, but another choice of orbitals often changes a share by 10 to 60% of itself, and typically moves a centre by 0.1 eV, or by 0.3 for an early metal's d and 0.7 for a metal's p."}, "notes": ["Our DFT code projects the states on free atoms' orbitals, made orthogonal by Löwdin's method, and our own script averages over energy, so counts and shares are approximate.", "A shell's centre is the mean energy of the middle 80% of its filled states, over all its element's atoms, and its marks are the means around their 10% and 90% points. Its count includes its share of the bonds, so a formally empty shell has one too.", "Energies are from the Fermi level, and states are counted down to −12 eV, or −17 for Tb 5d, As 4s and As 4p. A shell may have gaps between its marks, so its centre is a mean and needn't be a level. Weight in a distant band can pull a mark far out, and the centre too.", "Densities of states are of both spins, and are converged to about 5%, except beside narrow peaks and in dips. Those at the Fermi level are averaged over about 0.1 eV, so beside a steep edge they take in its tail.", "The rest of the states lies in shells that aren't named, such as most elements' outer s, or in no orbital, as between the atoms. Most metals' empty p shells aren't projected on, so their neighbours' counts and shares take in part of that weight.", "The d shell of Tb is wide enough to take in part of the neighbours' states, so its weight in the filled states and at the Fermi level can be too high.", "The remaining notes are on the crystal's structure and ground state.", "Tb is calculated as trivalent, with its 4f electrons held in the core, so their moment and levels are left out. Its PAW file is pslibrary's, regenerated with an added f projector that was set by agreement with VASP."], "caution": "The crystal's structure or ground state is in some doubt; see the notes after the results.", "values": {"filled_shells": {"Tb 5d": {"electrons_per_atom": 2.1, "centre_eV": -3.25, "lower_mark_eV": null, "upper_mark_eV": -1.1}, "Pd 4d": {"electrons_per_atom": 9.3, "centre_eV": -3.49, "lower_mark_eV": -5.1, "upper_mark_eV": -1.8}, "As 4s": {"electrons_per_atom": 1.5, "centre_eV": -11.87, "lower_mark_eV": -12.2, "upper_mark_eV": -8.7}, "As 4p": {"electrons_per_atom": 3.8, "centre_eV": -3.83, "lower_mark_eV": -5.8, "upper_mark_eV": -1.3}}, "states_at_the_fermi_level_per_eV_per_atom": 0.016, "mean_states_per_eV_per_atom_in_ranges_from_the_fermi_level": {"−1.5 to 0 eV": 0.39, "−0.3 to 0 eV": 0.023, "0 to 0.3 eV": 0.089, "0 to 1.5 eV": 0.39}, "shares_at_the_fermi_level_percent": {"Tb 5d": 65, "Pd 4d": 16, "As 4p": 11, "As 4s": 1, "the rest": 7}, "states_at_the_fermi_level_per_eV_per_atom_of_its_element": {"Tb 5d": 0.032, "Pd 4d": 0.008, "As 4s": 0.0, "As 4p": 0.005}}, "structure": {"cell": {"a": 7.083, "b": 4.133, "c": 7.91}, "sites": [["Tb", "4c", 0.0297, 0.25, 0.1936], ["Pd", "4c", 0.144, 0.25, 0.5631], ["As", "4c", 0.2488, 0.25, 0.8811]], "relaxed_in": "r²SCAN", "starting_structure": "a calculated one from the Materials Project"}, "ground_state": {"method": "r²SCAN", "program": "our DFT code", "energy_above_hull_meV_per_atom": 0, "magnetic_order_without_4f_moments": "none"}, "notes_on_the_results": {"notes": ["Part of Tb 5d lies far down, among the s bands, which pull its lower mark down to −8.7 eV, so that isn't given as a value.", "Within 1.5 eV of the Fermi level the density of states, per eV and atom and averaged over about 0.1 eV, is highest (0.89) at −1.20 eV. Within 1.5 eV of the Fermi level it is lowest (0.010) at −0.05 eV.", "The remaining notes are on the crystal's structure and ground state.", "The ground state's bands, in r²SCAN, touch or overlap only slightly, and that functional can close a real gap."]}, "run_times": {"this_property": ["Our DFT code, r²SCAN single point with density of states (12 atoms, 225 k-points, 1,440-point k-mesh for the density of states): 44 s on 16 vCPUs (AMD EPYC)."]}}